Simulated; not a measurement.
{"formula": "Pd4Te", "space_group": "P-42_1c", "property": "optical response and colour of a metal", "method": {"name": "r²SCAN", "program": "dft", "known_error": "In our tests on 21 metals, its reflectance near 633 nm missed the measured one by 4 percentage points in the median, but by 19 to 28 in copper, TiN and AuAl₂, and in an earlier test by 38 in VN."}, "notes": ["The spectrum is that of independent particles, without local fields or spin–orbit coupling. The free electrons' damping isn't calculated, but taken as 0.1 eV. The transitions between bands are smeared by 0.1 eV, and their lifetimes, which would smooth peaks and dips, are left out.", "A reflectance is a flat surface's at normal incidence, and the colour is that of its mirror reflection in daylight. They and ε are means over polarisations. The film is free-standing and has that mean ε, and the sunlight is AM1.5G. The sphere is far smaller than the wavelength, and a value for a range is a mean over photon energy.", "The lowest plasmon is taken as the first energy at which ε₁ rises through zero with an ε₂ under 2, or under 5 if that zero is sharp."], "structure": {"cell": {"a": 5.439, "c": 5.803}, "sites": [["Pd", "8e", 0.1098, 0.2716, 0.3533], ["Te", "2a", 0, 0, 0]], "relaxed_in": "r²SCAN", "starting_structure": "a calculated one from the Alexandria database"}, "values": {"unscreened_plasma_energy_of_free_electrons_eV": 2.67, "least_unscreened_plasma_energy_over_polarisations_eV": 2.38, "polarisation_of_plasmon_and_onset": "across c", "lowest_plasmon_eV": null, "interband_onset_eV": null, "reflectance_percent": {"450 nm": 47, "550 nm": 51, "633 nm": 51, "650 nm": 52}, "permittivity_at_633_nm": {"ε1": -0.72, "ε2": 17}, "interband_ε2": {"0.5 eV": 77, "0.75 eV": 52, "1 eV": 41, "1.25 eV": 31, "1.5 eV": 22, "2 eV": 16, "3 eV": 11, "5 eV": 6.6}, "plasmonic_quality_−ε1/ε2_at_633_nm": 0.04, "colour_CIELAB": {"L*": 76, "a*": -1, "b*": 4, "C*": 4}, "sunlight_absorbed_by_an_opaque_piece_percent": 43, "daylight_through_a_10_nm_film_percent": 28, "width_of_hyperbolic_range_eV": 0.0, "absorption_of_a_small_sphere_in_water_um2_per_um3": {"400 to 700 nm": 19, "700 to 1350 nm": 5.6}, "mean_interband_ε2_from_800_to_2500_nm": 42}, "ground_state": {"method": "r²SCAN", "program": "dft", "energy_above_hull_meV_per_atom": 40, "magnetic_order": "none"}, "notes_on_the_results": {"notes": ["The free electrons' plasma energy is 2.67 eV (2.8 across c and 2.4 along c). The plasmon is given for light polarised across c, where the crystal conducts best. That polarisation's ε₁ first rises through zero at 0.29 eV, but with an ε₂ of 129 that is too damped to count as a plasmon. That polarisation has no plasmon up to 24 eV.", "For light polarised across c, the ε₂ of the transitions between bands is already over 1 at 0.3 eV, the lowest energy that is looked at, so no onset is given.", "At 633 nm, depending on the polarisation, it reflects 51% across c and 53% along c, a contrast of 3 points by the unrounded values.", "The absorption of a small sphere of it in water has no strong, clear peak between 0.5 and 5 eV, but rises to 70 μm² per μm³ by 5 eV. The sphere's plasmon needs ε₁ near −3.5 and a small ε₂.", "From 0.44 eV to 1.34 eV, ε₁ is negative for one polarisation and positive for another, and that is the widest of several such stretches. But to count as hyperbolic it has to be larger in size than ε₂ in both, and no such range is 0.05 eV wide. Within that stretch it comes nearest at 1.01 eV, where ε is −7.7 + 43i across c and 6.7 + 38i along c."]}, "run_times": {"this_property": ["r²SCAN single point with independent-particle optics (10 atoms, 320 k-points, 80-point k-mesh for the optics, 182 bands, k·p interpolation between the k-points): 1.7 min on 4 vCPUs (AMD EPYC)."]}}